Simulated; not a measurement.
{"formula": "C15H12Br2N2O3", "space_group": "Cc", "property": "refractive index and optical absorption", "method": {"name": "r²SCAN+rVV10 by independent particles, moved to HSE06's gap, without excitons, local fields, phonons or spin–orbit coupling", "program": "dft", "known_error": "In our tests on three crystals of molecules or rare-gas atoms the refractive index was 6 to 9% too high, partly because their relaxed cells are denser than the measured ones."}, "notes": ["Local fields, which are strong in a molecule or a molecular ion, would lower the index most along its bonds, and can halve the birefringence, though they hardly changed a carbonate's.", "The onsets rest on HSE06's gap, which is too narrow in such crystals, and leave out excitons, which lower a real edge and so take back much of that error, or reverse it. In our two tests, that gap lay 0.3 and 0.4 eV above the measured edge of absorption.", "Coordinates of k are in the reciprocal axes of the conventional cell.", "The remaining notes are on the crystal's structure and ground state.", "In a crystal of molecules, the gap in r²SCAN+rVV10 was typically 35 to 45% narrower than by G₀W₀ in our tests."], "structure": {"cell": {"a": 10.434, "b": 12.882, "c": 10.793, "beta": 94.83}, "sites": [["C", "4a", 0, 0.0243, 0], ["C", "4a", 0.0058, 0.1066, 0.0832], ["C", "4a", 0.0199, 0.2746, 0.2472], ["C", "4a", 0.1499, 0.3526, 0.8026], ["C", "4a", 0.159, 0.2643, 0.7308], ["C", "4a", 0.1933, 0.3483, 0.928], ["C", "4a", 0.2112, 0.1715, 0.7798], ["C", "4a", 0.2455, 0.2587, 0.981], ["C", "4a", 0.2547, 0.1694, 0.9079], ["C", "4a", 0.3034, 0.0744, 0.9658], ["C", "4a", 0.3543, 0.1817, 0.3686], ["C", "4a", 0.3984, 0.3662, 0.3418], ["C", "4a", 0.4019, 0.2815, 0.4232], ["C", "4a", 0.4452, 0.4626, 0.3792], ["C", "4a", 0.4552, 0.297, 0.5466], ["H", "4a", 0.0137, 0.3508, 0.2901], ["H", "4a", 0.0397, 0.0499, 0.531], ["H", "4a", 0.0529, 0.0959, 0.1754], ["H", "4a", 0.1205, 0.2526, 0.2431], ["H", "4a", 0.1064, 0.4226, 0.7625], ["H", "4a", 0.2531, 0.0299, 0.7626], ["H", "4a", 0.2774, 0.2542, 0.079], ["H", "4a", 0.3309, 0.0746, 0.0657], ["H", "4a", 0.3582, 0.3538, 0.2472], ["H", "4a", 0.3728, 0.1059, 0.5396], ["H", "4a", 0.4383, 0.4732, 0.8143], ["H", "4a", 0.4701, 0.2827, 0.8007], ["O", "4a", 0.2174, 0.0884, 0.7067], ["O", "4a", 0.3208, 0.1724, 0.2569], ["O", "4a", 0.4569, 0.2148, 0.6253], ["N", "4a", 0.3088, 0.0072, 0.397], ["N", "4a", 0.349, 0.0981, 0.4467], ["Br", "4a", 0.0904, 0.2657, 0.5631], ["Br", "4a", 0.1716, 0.4679, 0.027]], "relaxed_in": "r²SCAN+rVV10", "starting_structure": "a measured one from the Crystallography Open Database"}, "values": {"refractive_index_at_long_wavelengths": 1.89, "electronic_permittivity": 3.58, "refractive_index_at_589_nm": 1.99, "refractive_index_at_589_nm_by_polarisation": {"at 16° from a": 1.62, "at 20° from c": 2.02, "along b": 2.28}, "birefringence_at_long_wavelengths": 0.518, "birefringence_at_589_nm": 0.653, "abbe_number": 9.7, "onset_of_direct_absorption_at_1_per_μm_eV": 3.27, "onset_above_band_gap_eV": 0.09, "onset_of_direct_absorption_at_10_per_μm_eV": 3.29, "direct_absorption_at_589_nm_per_μm": 0, "efficiency_of_an_ideal_solar_cell_0.5_μm_thick_by_direct_absorption_percent": 2.4}, "ground_state": {"method": "r²SCAN+rVV10", "program": "dft", "energy_above_hull_meV_per_atom": 325, "magnetic_order": "none"}, "notes_on_the_results": {"notes": ["Every transition is moved up by 0.73 eV, which makes the least direct gap 3.27 eV, as in HSE06. The band gap in HSE06 is 3.18 eV, and without phonons nothing is absorbed between the two.", "The transition across r²SCAN+rVV10's least direct gap, at the zone-boundary point k = (0, 1, 0), is weak: its Kane energy 2|p|²/m is 0.87 eV, as a mean over polarisations. That is summed over the 2 transitions within about 0.03 eV of the lowest. The first transition at that point whose mean Kane energy is 1 eV or more lies 0.05 eV higher. But absorption is strong just above that gap, so the transition across the least direct gap doesn't describe the edge.", "Some polarisation reaches 1 per μm at 3.27 eV, and at 3.44 eV all of them do, a spread of 0.17 eV. The first polarisation lies along b and the last at 36° from c, 90° apart.", "Up to 10 eV, the mean ε₂, smoothed by 0.1 eV, has 5 peaks, of which the lowest in energy and the most prominent are 3.7 at 3.5 eV, 2.6 at 4.1 eV, 3.2 at 5.5 eV and 2.6 at 6.4 eV.", "Sunlight (AM1.5G) offers 1.1 mA/cm² above the band gap of 3.18 eV, of which a film 500 nm thick on a mirror, with no reflection at its front, absorbs 0.9 by direct transitions. With only the radiative loss of a perfect absorber with that gap, a film's efficiency would be 2.4%.", "The remaining notes are on the crystal's structure and ground state.", "Its volume ends 6% smaller than in the measured structure from which it began. The calculation leaves out thermal and zero-point expansion."]}, "run_times": {"this_property": ["HSE06 single point with band energies (68 atoms, 18 k-points, bands at 4 k-points): 85 s on 32 vCPUs (Intel Xeon).", "r²SCAN+rVV10 single point with independent-particle optics (68 atoms, 30 k-points, 284 bands, k·p interpolation between the k-points): 3.5 min on 16 vCPUs (Intel Xeon).", "r²SCAN+rVV10 single point with independent-particle optics (68 atoms, 30 k-points, 1 k-point for the optics, 97 empty bands): 63 s on 16 vCPUs (Intel Xeon).", "Together these used 2.0 vCPU-hours."]}}